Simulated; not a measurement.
{"what": "The passage of one Nb atom through monolayer 1T-HfSe₂ with two Se vacancies, one in each face and as close as they can be.", "series": ["Metals through monolayer 1T-HfSe₂ with two Se vacancies, one in each face and as close as they can be (the metal changes)", "Nb through openings in monolayer 1T-HfSe₂ (the opening changes)", "Nb through sheets with two chalcogen vacancies, one in each face and as close as they can be (the sheet changes)"], "method": "Plane-wave PAW DFT in our DFT code, with a smooth cutoff about 450 eV, Gaussian smearing of 0.01 eV, a dipole correction and a search for lower electronic states at each minimum and top. Structures, and every value that names no other method, are from r²SCAN+rVV10 on Γ alone, at its own lattice constant. The values of HSE06+rVV10, rev-vdW-DF2, RPBE are single points at those structures, and not their own minima or saddles. HSE06's rVV10 has our DFT code's own fitted damping. RPBE has no dispersion. Each value under energies includes the change that r²SCAN+rVV10 gave on a Γ-centred 3×3 k-mesh. The periodic cell is neutral, with one guest, and the sheet free-standing, with no substrate, metal film or field. Energies are static, with no zero-point or thermal terms, and with collinear spin and no spin–orbit coupling.", "search": "The learned potential PET-MAD-S 1.6 proposed the structures: it dropped the atom on up to ten spots of each face (or of one, where they're alike) and put it at 16 random places in the sheet, all within 3.5 Å of the defect's middle, and relaxed 15 ways through, of which 1 had its minima relaxed in DFT. The minima and tops given here were then relaxed in r²SCAN+rVV10, with every atom free and the cell fixed, the tops by a climbing elastic band. The atom was also dropped into the widest channel in r²SCAN+rVV10 itself. The path is the lowest over all those hops, which may be joined through copies by symmetry. Hops that looked far lower than the highest weren't climbed. No path was tried on which the atom stays behind in place of one of the sheet's, so a lower route may exist. The landings and the path were chosen on the coarser k-mesh. In choosing the deepest minimum, one more within 0.15 eV of the lowest was also compared on the finer one.", "lab_check": "The barriers are unchecked, as we found no measured one for a metal's passage through a known opening. Against related measurements, mostly on supported sheets or bulk crystals, r²SCAN+rVV10 missed two of our marks. Taking a top under the free atom's energy plus 0.3 eV as passable, it gave 4 of 5 reported outcomes (3 of them inferred with DFT's help), but not the only one that was blocked, Au at bilayer silica. For K on graphene it gave a binding 46% (0.46 eV) stronger, and a height just over 7% lower, than those on graphite, against marks of 25% and 7%. It met our marks on 6 bond lengths in graphene's holes (1.2% off on average; 4 are EXAFS fits of N-doped carbon powders) and on adatoms' sites and magnetism (5 of 6 right, but not Co's site).", "known_errors": "The search can miss a lower path or minimum. A second one, with other random starts and twice the effort, moved 5 of 58 random cases' barriers by over 0.1 eV: one down by 0.4 eV (53%), and four up by 8 to 14%. Another learned potential led DFT to a barrier over 0.1 eV lower in 2 of 27 (by 4 to 5%), and to such a deeper minimum in 1 of 28 (by 7% of its binding). Cells about twice as large moved 10 barriers by 0.05 eV on average (1.5% of their mean, but 45% of the smallest), and their binding energies by up to 7%, though the cases that depend most on the k-mesh weren't among them. In 4 cases VASP, on the same structures, differed by up to 0.02 eV in the barrier (at most 8%) and up to 0.13 eV in the binding energy (29% of that one).", "definitions": "A minimum counts if the guest has pulled none of the sheet's atoms from its place and lies within 4.3 Å of the defect's axis, or else only where no other was found. A landing is the lowest such one that an atom dropped from that side relaxed into, which can lie within the sheet, or at which the proposed paths stopped at over 2.1 Å from the middle on that side, if the way from there has the same top. A barrier is the path's top over that landing, so it leaves out the energy to get away again afterwards. The binding energy is the free atom's and the empty sheet's, less that of the deepest minimum that counts, which needn't lie on the path. A height is over the sheet's middle plane, as that lies about the atom. The solid metal is bcc Nb.", "empty_sheet": {"cell": "Hf16Se30", "unstrained_lattice_constant_A": 3.755, "faces_are_alike": true, "widest_straight_channel_radius_to_the_nuclei_A": 2.28, "cell_moment_muB": {"r²SCAN+rVV10": 2.0, "HSE06+rVV10": 2.0, "rev-vdW-DF2": 2.0, "RPBE": 2.0}, "about_the_moments": "On the finer k-mesh r²SCAN+rVV10 gives the cell 1.78 μB, so these moments, and the splitting of any levels, come partly from the coarser one.", "highest_filled_and_lowest_empty_level_from_the_upper_vacuum_eV": {"r²SCAN+rVV10": [-4.89, -4.8], "HSE06+rVV10": [-4.94, -4.68]}, "about": "This is the lowest form that was found from starts near the plain cut. One whose atoms have hopped to other sites could be lower.", "largest_move_as_the_opening_relaxed_A": 0.4}, "free_atom_moment_muB": {"r²SCAN+rVV10": 5.0, "HSE06+rVV10": 5.0, "rev-vdW-DF2": 5.0, "RPBE": 5.0}, "energies": {"barrier_from_above_eV": {"r²SCAN+rVV10": 1.36, "HSE06+rVV10": 1.44, "rev-vdW-DF2": 1.25, "RPBE": 1.43}, "binding_energy_eV": {"r²SCAN+rVV10": 5.01, "HSE06+rVV10": 5.19, "rev-vdW-DF2": 5.43, "RPBE": 4.61}, "top_over_the_free_atom_eV": {"r²SCAN+rVV10": -3.65, "HSE06+rVV10": -3.75, "rev-vdW-DF2": -4.18, "RPBE": -3.19}, "deepest_minimum_over_the_solid_metal_eV": {"r²SCAN+rVV10": 1.75}, "top_over_the_solid_metal_eV": {"r²SCAN+rVV10": 3.11}, "deepest_minimum_over_an_adatom_on_the_perfect_sheet_eV": {"r²SCAN+rVV10": -0.96, "HSE06+rVV10": -1.05, "rev-vdW-DF2": -0.49, "RPBE": -0.59}, "top_over_an_adatom_on_the_perfect_sheet_eV": {"r²SCAN+rVV10": 0.41, "HSE06+rVV10": 0.39, "rev-vdW-DF2": 0.76, "RPBE": 0.84}}, "agreement": {"barrier_from_above": "The 4 functionals span 0.19 eV (14% of r²SCAN+rVV10's value), and agree on the sign.", "binding_energy": "The 4 functionals span 0.82 eV (16% of r²SCAN+rVV10's value), and agree on the sign.", "top_over_the_free_atom": "The 4 functionals span 0.99 eV (27% of r²SCAN+rVV10's value), and agree on the sign."}, "rates": {"about": "log₁₀ of the passages a second of an atom at the upper landing, by Arrhenius's law with an assumed, and not calculated, attempt frequency of 10¹³ per second. It leaves out getting away on the far side, and the atom's leaving by easier ways.", "at_100_C": {"r²SCAN+rVV10": -5.4, "HSE06+rVV10": -6.4, "rev-vdW-DF2": -3.9, "RPBE": -6.3, "spread_in_decades": 2.6}, "at_400_C": {"r²SCAN+rVV10": 2.8, "HSE06+rVV10": 2.2, "rev-vdW-DF2": 3.6, "RPBE": 2.3, "spread_in_decades": 1.4}}, "landing_from_above": {"height_A": 1.79, "nearest_neighbours_A": {"Se": [2.56, 2.56], "Hf": [2.78, 2.78, 3.22]}, "guest_hirshfeld_moment_muB": 0.07, "guest_bader_charge_e": 0.08, "largest_move_of_a_sheet_atom_A": 0.33, "cell_moment_muB": {"r²SCAN+rVV10": 1.0, "HSE06+rVV10": 1.0, "rev-vdW-DF2": 1.0, "RPBE": 1.0}, "about_the_moments": "On the finer k-mesh r²SCAN+rVV10 gives the cell 0.1 μB, so these moments, and the splitting of any levels, come partly from the coarser one.", "highest_filled_and_lowest_empty_level_from_the_upper_vacuum_eV": {"r²SCAN+rVV10": [-4.72, -4.57], "HSE06+rVV10": [-4.76, -4.47]}}, "top_of_the_path": {"height_A": 1.0, "nearest_neighbours_A": {"Se": [2.66, 2.83, 2.93], "Hf": [2.72, 2.79, 3.3]}, "guest_hirshfeld_moment_muB": 0.72, "guest_bader_charge_e": 0.27, "largest_move_of_a_sheet_atom_A": 0.72, "cell_moment_muB": {"r²SCAN+rVV10": 1.0, "HSE06+rVV10": 1.0, "rev-vdW-DF2": 1.0, "RPBE": 1.0}, "about_the_moments": "On the finer k-mesh r²SCAN+rVV10 gives the cell 1.22 μB, so these moments, and the splitting of any levels, come partly from the coarser one.", "highest_filled_and_lowest_empty_level_from_the_upper_vacuum_eV": {"r²SCAN+rVV10": [-4.9, -4.74], "HSE06+rVV10": [-4.97, -4.63]}, "energy_of_bending_the_sheet_alone_eV": 1.39}, "path": {"about": "From above to below, in r²SCAN+rVV10, without the finer mesh. Energies count from the landing from above, and the images' include the smearing's entropy.", "steps": [{"minimum_eV": 0.0, "height_A": 1.79, "nearest_neighbours_A": {"Se": [2.56, 2.56], "Hf": [2.78, 2.78, 3.22]}}, {"hop": "climbed", "top_eV": 1.32, "images_height_A": [1.79, 1.59, 1.0, 1.27, 0.48, -0.08, 0.26], "images_eV": [0.0, 0.56, 1.32, 0.79, 1.12, 1.04, 0.93], "images_cell_moment_muB": [1.0, 1.0, 1.0, 1.0, 1.0, 1.0, 1.0], "its_dips_relaxed": [{"minimum_eV": 0.08, "height_A": 2.04, "nearest_neighbours_A": {"Se": [2.47, 2.5, 2.52], "Hf": [2.89, 2.9, 2.98]}}]}, {"minimum_eV": 0.93, "height_A": 0.26, "nearest_neighbours_A": {"Hf": [2.77, 2.77, 3.13], "Se": [2.89, 2.89, 2.9, 2.92]}}, {"hop": "climbed", "top_eV": 1.23, "images_height_A": [0.26, -0.2, -0.87, -0.98, -1.21, -1.79], "images_eV": [0.93, 0.89, 1.14, 1.23, 1.12, 0.0], "images_cell_moment_muB": [1.0, 3.0, 1.0, 1.0, 1.0, 1.0]}, {"minimum_eV": 0.0, "height_A": -1.79, "nearest_neighbours_A": {"Se": [2.56, 2.56], "Hf": [2.78, 2.78, 3.22]}}], "crosses_this_far_from_the_axis_A": 0.2}, "structures": {"about": "Cartesian positions in Å, from r²SCAN+rVV10, of the guest and of 24 of the sheet's atoms about its way.", "cell": [[15.019, 0.0, 0.0], [-7.51, 13.007, 0.0], [0.0, 0.0, 17.0]], "empty": ["Hf -1.10 1.91 0.00", "Hf -2.87 4.96 0.00", "Se -0.92 3.84 1.60", "Se -2.86 2.72 -1.60", "Hf 2.87 -4.96 0.00", "Hf 1.10 -1.91 0.00", "Se 2.86 -2.72 1.60", "Se 0.92 -3.84 -1.60", "Hf 3.10 1.79 -0.24", "Se 4.64 0.57 1.47", "Se 2.68 -0.51 -1.49", "Hf 0.95 4.90 -0.06", "Se 2.81 3.73 1.47", "Se 0.90 2.58 -1.49", "Hf 4.72 -1.63 -0.06", "Se 4.85 2.80 -1.69", "Se -4.85 -2.80 1.69", "Hf -4.72 1.63 0.06", "Se -2.68 0.51 1.49", "Se -4.64 -0.57 -1.47", "Hf -0.95 -4.90 0.06", "Hf -3.10 -1.79 0.24", "Se -0.90 -2.58 1.49", "Se -2.81 -3.73 -1.48"], "landing_from_above": ["Nb -0.39 -0.23 1.77", "Hf -0.93 1.69 -0.16", "Hf -2.86 4.87 -0.03", "Se -0.89 3.68 1.49", "Se -2.88 2.71 -1.63", "Hf 2.79 -4.91 -0.03", "Hf 1.00 -1.65 -0.16", "Se 2.74 -2.61 1.49", "Se 0.90 -3.85 -1.63", "Hf 2.83 1.63 -0.12", "Se 4.59 0.53 1.51", "Se 2.82 -0.54 -1.67", "Hf 0.95 4.89 -0.07", "Se 2.75 3.71 1.51", "Se 0.95 2.72 -1.67", "Hf 4.71 -1.62 -0.07", "Se 4.70 2.72 -1.56", "Se -4.75 -2.74 1.76", "Hf -4.66 1.61 0.00", "Se -2.78 0.67 1.63", "Se -4.57 -0.61 -1.44", "Hf -0.93 -4.84 0.00", "Hf -2.90 -1.67 0.37", "Se -0.81 -2.74 1.63", "Se -2.81 -3.65 -1.44"], "top_of_the_path": ["Nb -0.15 0.11 0.99", "Hf -1.58 2.19 -0.04", "Hf -2.96 5.01 -0.02", "Se -1.08 3.96 1.74", "Se -3.23 2.90 -1.81", "Hf 2.88 -4.96 -0.09", "Hf 1.29 -1.84 -0.40", "Se 2.88 -2.68 1.40", "Se 0.93 -3.98 -1.77", "Hf 3.06 1.53 0.03", "Se 4.73 0.39 1.60", "Se 3.04 -0.51 -1.73", "Hf 0.92 4.86 0.23", "Se 2.81 3.64 1.65", "Se 0.73 2.10 -0.98", "Hf 4.86 -1.71 -0.12", "Se 4.70 2.72 -1.49", "Se -4.61 -2.68 1.58", "Hf -4.85 1.67 -0.04", "Se -2.86 0.61 1.60", "Se -4.61 -0.50 -1.58", "Hf -0.90 -4.82 -0.04", "Hf -2.84 -1.55 0.05", "Se -0.70 -2.46 1.37", "Se -2.79 -3.70 -1.54"]}, "run_times": ["relaxation with r²SCAN+rVV10 in our DFT code (3 atoms): 8 s on 8 vCPUs (AMD EPYC).", "starting structures, relaxed by the learned potential PET-MAD-S 1.6 (46 atoms): 51 s on 4 vCPUs (AMD EPYC).", "r²SCAN+rVV10 relaxations in our DFT code, with searches for lower electronic states, 23 runs (46 to 47 atoms): 120 to 1,196 s each on 16 vCPUs (AMD EPYC, Intel Xeon).", "a search for resting places and paths, by the learned potential PET-MAD-S 1.6 (47 atoms): 457 s on 8 vCPUs (AMD EPYC).", "r²SCAN+rVV10 climbing elastic band in our DFT code, with a search for lower electronic states at its top, 2 runs (47 atoms): 3,042 to 3,341 s each on 16 vCPUs (AMD EPYC).", "single points in our DFT code, with searches for lower electronic states, by r²SCAN+rVV10, rev-vdW-DF2, RPBE, 5 runs (1 to 47 atoms): 61 to 2,153 s each on 16 vCPUs (AMD EPYC, Intel Xeon, Intel Xeon 6975P-C).", "HSE06+rVV10 single point in our DFT code, started from r²SCAN+rVV10's, with searches for lower electronic states, 2 runs (47 atoms): 37 to 39 s each on one H100.", "single points in our DFT code, with searches for lower electronic states, by r²SCAN+rVV10 (46 atoms): 669 s on 16 vCPUs (Intel Xeon).", "HSE06+rVV10 single point in our DFT code, started from r²SCAN+rVV10's, with searches for lower electronic states, 2 runs (1 to 46 atoms): 25 to 49 s each on one H200.", "r²SCAN+rVV10 relaxation of the solid metal in our DFT code (1 atoms): 9 s on 8 vCPUs (AMD EPYC)."]}